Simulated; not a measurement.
{"formula": "C14H9Cl2NO5", "space_group": "P-1", "property": "spin–orbit splittings at the band edges", "method": {"name": "r²SCAN with spin–orbit coupling", "program": "dft", "known_error": "In our tests on 11 semiconductors with no atom heavier than tellurium, r²SCAN's split-off energies were typically 5% under the measured ones (in Carrier and Wei, arXiv:cond-mat/0403409), while its gaps are usually too narrow, and its spin splittings have had only one test against measurement (Sakano et al., arXiv:1205.3005)."}, "notes": ["The bands, and so the gap, were made self-consistent with spin–orbit coupling, with no atom moved.", "The crystal has an inversion, which with time reversal keeps every level twofold, so no band's spins are split.", "Coordinates of k are in the reciprocal axes of the conventional cell.", "The remaining notes are on the crystal's structure and ground state.", "In a crystal of molecules, the gap in r²SCAN+rVV10 was typically 35 to 45% narrower than by G₀W₀ in our tests."], "values": {"r²SCAN_gap_without_the_coupling_eV": 2.55, "r²SCAN_gap_with_the_coupling_eV": 2.55, "valence_top_at": "zone-boundary point k = (0.5, 0, 0.5)", "conduction_bottom_at": "near k = (0.54, 0.29, 0.08)", "valence_spin_splitting_meV": 0, "valence_spin_splitting_coefficient_α_eV_Å": 0, "conduction_spin_splitting_meV": 0, "conduction_spin_splitting_coefficient_α_eV_Å": 0}, "structure": {"cell": {"a": 8.465, "b": 9.695, "c": 10.322, "alpha": 62.66, "beta": 68.4, "gamma": 69.96}, "sites": [["C", "2i", 0.0008, 0.2436, 0.0883], ["C", "2i", 0.0142, 0.5826, 0.7544], ["C", "2i", 0.1335, 0.3016, 0.2225], ["C", "2i", 0.1408, 0.2159, 0.1428], ["C", "2i", 0.1475, 0.645, 0.8822], ["C", "2i", 0.1428, 0.1518, 0.5285], ["C", "2i", 0.1573, 0.5567, 0.8044], ["C", "2i", 0.1561, 0.0884, 0.6751], ["C", "2i", 0.2773, 0.2191, 0.4125], ["C", "2i", 0.3013, 0.092, 0.7054], ["C", "2i", 0.3418, 0.6805, 0.2778], ["C", "2i", 0.4215, 0.2263, 0.443], ["C", "2i", 0.4179, 0.8106, 0.3827], ["C", "2i", 0.4338, 0.1644, 0.59], ["H", "2i", 0.006, 0.1791, 0.0243], ["H", "2i", 0.0309, 0.146, 0.5054], ["H", "2i", 0.0551, 0.0338, 0.7674], ["H", "2i", 0.2577, 0.1288, 0.1228], ["H", "2i", 0.2707, 0.466, 0.7856], ["H", "2i", 0.2461, 0.6322, 0.3819], ["H", "2i", 0.2803, 0.7895, 0.1996], ["H", "2i", 0.4086, 0.594, 0.2253], ["H", "2i", 0.4784, 0.7171, 0.6494], ["O", "2i", 0.1875, 0.9759, 0.9606], ["O", "2i", 0.2666, 0.8633, 0.4298], ["O", "2i", 0.2798, 0.2806, 0.2643], ["O", "2i", 0.4611, 0.9821, 0.8802], ["O", "2i", 0.4753, 0.7116, 0.3105], ["N", "2i", 0.3175, 0.0126, 0.8587], ["Cl", "2i", 0.0192, 0.4638, 0.6693], ["Cl", "2i", 0.3243, 0.6131, 0.9467]], "relaxed_in": "r²SCAN+rVV10", "starting_structure": "a measured one from the Crystallography Open Database"}, "ground_state": {"method": "r²SCAN+rVV10", "program": "dft", "energy_above_hull_meV_per_atom": 394, "magnetic_order": "none"}, "notes_on_the_results": {"notes": ["Without the coupling, neither edge is a threefold level that lies clear of the other bands, so no split-off energy is given.", "The remaining notes are on the crystal's structure and ground state.", "Its volume ends 5% smaller than in the measured structure from which it began. The calculation leaves out thermal and zero-point expansion."]}, "run_times": {"this_property": ["r²SCAN single point, 2 runs (62 atoms): 20 s (3×3×3 k-mesh) and 26 s (64 k-points) on 16 vCPUs.", "r²SCAN single point with band energies, 2 runs (62 atoms, 3×3×3 k-mesh): 44 s (bands at 68 k-points) and 45 s (bands at 46 k-points) on 16 vCPUs (Intel Xeon).", "r²SCAN+SOC single point with band energies (62 atoms, 3×3×3 k-mesh, with a search for the band edges over many further k-points): 40 s on 16 vCPUs (AMD EPYC).", "Together these used 47 vCPU-minutes."]}}